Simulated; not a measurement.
{"formula": "CaCO3", "space_group": "R-3c", "property": "Seebeck coefficient against doping and temperature", "of": {"carriers": "holes"}, "method": {"name": "Boltzmann equation at a constant relaxation time, on r²SCAN's bands with spin–orbit coupling", "program": "The DFT code and BoltzTraP2 26.3.1"}, "notes": ["BoltzTraP2 interpolated the bands from 165 k-points that symmetry leaves distinct, and misses further points near the edges by about 1 meV.", "Each mass is that of one parabolic band with as many holes and the same conductivity or Seebeck coefficient.", "The values without an axis are for grains of all orientations side by side.", "While one sign of carrier conducts, the coefficient depends on how the relaxation time changes with energy, and not on its length. The second set of values has scattering in proportion to the density of states, which in doped crystals missed measurements by more, nearly always falling short, and sometimes had the wrong sign.", "Doping only moves the Fermi level in the static crystal's bands, which is crude at 10²¹ per cm³. Phonon drag and polarons are left out, and whether the crystal can be so doped or so heated isn't calculated.", "The remaining notes are on the crystal's structure and ground state.", "The gap in r²SCAN is typically 20 to 30% too narrow, by our tests."], "caution": "Some of these results are doubtful; see the notes after them.", "values": {"net_doping_per_cm3": [1e+18, 1e+19, 1e+20, 1e+21], "seebeck_coefficient_microvolt_per_K": {"300 K": [760, 562, 365, 176], "600 K": [830, 632, 434, 237], "900 K": [860, 662, 463, 264]}, "seebeck_coefficient_with_scattering_by_density_of_states_microvolt_per_K": {"300 K": [700, 502, 306, 128], "600 K": [792, 594, 396, 204], "900 K": [842, 644, 446, 250]}, "seebeck_coefficient_by_axis_microvolt_per_K": {"a": {"300 K": [763, 565, 368, 179], "600 K": [834, 635, 437, 240], "900 K": [862, 664, 466, 267]}, "c": {"300 K": [743, 544, 347, 156], "600 K": [806, 608, 409, 212], "900 K": [840, 642, 443, 245]}}, "conductivity_over_relaxation_time_1e18_per_ohm_m_s": {"300 K": [0.0083, 0.083, 0.82, 7.7], "600 K": [0.0062, 0.062, 0.61, 5.8], "900 K": [0.0048, 0.048, 0.48, 4.6]}, "conductivity_over_relaxation_time_by_axis_1e18_per_ohm_m_s": {"a": {"300 K": [0.011, 0.11, 1.1, 9.9], "600 K": [0.0081, 0.081, 0.8, 7.7], "900 K": [0.0064, 0.064, 0.64, 6.1]}, "c": {"300 K": [0.0037, 0.037, 0.37, 3.2], "600 K": [0.0023, 0.023, 0.23, 2.1], "900 K": [0.0016, 0.016, 0.16, 1.5]}}, "fermi_level_below_the_valence_band_top_eV": {"300 K": [-0.17, -0.11, -0.05, 0.02], "600 K": [-0.39, -0.27, -0.15, -0.03], "900 K": [-0.64, -0.46, -0.28, -0.09]}, "conductivity_mass_in_electron_masses": {"300 K": [3.4, 3.4, 3.4, 3.7], "600 K": [4.6, 4.6, 4.6, 4.8], "900 K": [5.9, 5.9, 5.9, 6.1]}, "seebeck_mass_in_electron_masses": {"300 K": [7.9, 7.9, 7.9, 7.8], "600 K": [6.8, 6.8, 6.8, 6.6], "900 K": [5.7, 5.7, 5.7, 5.5]}, "highest_power_factor_over_relaxation_time_1e10_W_per_m_K2_s": {"300 K": 24, "600 K": 33, "900 K": 32}, "doping_at_that_power_factor_per_cm3": {"300 K": 1e+21, "600 K": 1e+21, "900 K": 1e+21}, "seebeck_coefficient_at_that_power_factor_microvolt_per_K": {"300 K": 176, "600 K": 237, "900 K": 264}, "gap_of_these_bands_eV": 5.8}, "structure": {"cell": {"a": 5.004, "c": 16.967}, "sites": [["Ca", "6b", 0, 0, 0], ["C", "6a", 0, 0, 0.25], ["O", "18e", 0.2571, 0, 0.25]], "relaxed_in": "r²SCAN", "starting_structure": "a measured one from the Crystallography Open Database"}, "ground_state": {"method": "r²SCAN", "program": "dft", "energy_above_hull_meV_per_atom": 0, "magnetic_order": "none"}, "notes_on_the_results": {"notes": ["The bands have a gap of 5.80 eV, against a gap of 5.80 eV without spin–orbit coupling.", "Within 0.3 eV of their top, the valence bands have maxima at the zone-boundary point k = (0, 0.5, 1) (3 valleys). Here k is in the reciprocal axes of the conventional cell. Valleys with a barrier of under 15 meV between them count as one.", "The highest power factor is sought among the dopings of 10¹⁷ to 10²¹ per cm³ that give the coefficient the carriers' own sign, and leave the Fermi level within 0.5 eV of the gap. At 300, 600 and 900 K it is still rising at one of those limits."], "on_the_method": {"known_error": "In our only tests with gaps over 1 eV in r²SCAN, on three oxides and TiCoSb, whose gaps reach 2.2 eV, it fell short of all 14 measured coefficients, typically by a third."}}, "run_times": {"this_property": ["r²SCAN+SOC single point with band energies, 2 runs (10 atoms, 108 k-points): 8 s (bands at 40 k-points) and 17 s (bands at 155 k-points) on 16 vCPUs (AMD EPYC).", "r²SCAN+SOC single point with band energies (10 atoms, 108 k-points, bands at 10 k-points): 9 s on 4 vCPUs (AMD EPYC).", "BoltzTraP2, band interpolation and Boltzmann transport (10 atoms, 7 bands, 165 irreducible k-points): 6 s on 4 vCPUs (AMD EPYC).", "BoltzTraP2, band interpolation and search for valleys (10 atoms, 7 bands, 165 irreducible k-points): 3 s on 4 vCPUs (AMD EPYC).", "Together these used 7.9 vCPU-minutes."]}}